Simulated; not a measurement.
{"formula": "C17H18N2O", "space_group": "P-1", "property": "refractive index and optical absorption", "method": {"name": "r²SCAN+rVV10 by independent particles, moved to HSE06's gap, without excitons, local fields, phonons or spin–orbit coupling", "program": "dft", "known_error": "In our tests on three crystals of molecules or rare-gas atoms the refractive index was 6 to 9% too high, partly because their relaxed cells are denser than the measured ones."}, "notes": ["Local fields, which are strong in a molecule or a molecular ion, would lower the index most along its bonds, and can halve the birefringence, though they hardly changed a carbonate's.", "The onsets rest on HSE06's gap, which is too narrow in such crystals, and leave out excitons, which lower a real edge and so take back much of that error, or reverse it. In our two tests, that gap lay 0.3 and 0.4 eV above the measured edge of absorption.", "Coordinates of k are in the reciprocal axes of the conventional cell.", "The remaining notes are on the crystal's structure and ground state.", "In a crystal of molecules, the gap in r²SCAN+rVV10 was typically 35 to 45% narrower than by G₀W₀ in our tests."], "structure": {"cell": {"a": 8.938, "b": 9.042, "c": 9.631, "alpha": 75.06, "beta": 63.33, "gamma": 75.24}, "sites": [["C", "2i", -0.0073, 0.338, 0.1729], ["C", "2i", 0.033, 0.0784, 0.3079], ["C", "2i", 0.0598, 0.8062, 0.762], ["C", "2i", 0.0931, 0.2463, 0.7635], ["C", "2i", 0.1357, 0.3664, 0.1773], ["C", "2i", 0.175, 0.1058, 0.3154], ["C", "2i", 0.2265, 0.2509, 0.2514], ["C", "2i", 0.2336, 0.5156, 0.3716], ["C", "2i", 0.2406, 0.1141, 0.7379], ["C", "2i", 0.245, 0.6457, 0.4152], ["C", "2i", 0.2715, 0.0327, 0.8726], ["C", "2i", 0.3805, 0.4156, 0.2946], ["C", "2i", 0.3946, 0.9042, 0.8726], ["C", "2i", 0.402, 0.6792, 0.3834], ["C", "2i", 0.4129, 0.825, 0.0215], ["C", "2i", 0.4521, 0.419, 0.6951], ["C", "2i", 0.4617, 0.5491, 0.7399], ["H", "2i", -0.0199, 0.2033, 0.7831], ["H", "2i", -0.0083, 0.9667, 0.361], ["H", "2i", 0.0782, 0.5703, 0.882], ["H", "2i", 0.0632, 0.2952, 0.8671], ["H", "2i", 0.1207, 0.3357, 0.6588], ["H", "2i", 0.1109, 0.4901, 0.3981], ["H", "2i", 0.1714, 0.8294, 0.7646], ["H", "2i", 0.1292, 0.7199, 0.4774], ["H", "2i", 0.1777, 0.4781, 0.1246], ["H", "2i", 0.1907, 0.0708, 0.9847], ["H", "2i", 0.2451, 0.0164, 0.3727], ["H", "2i", 0.3101, 0.8741, 0.1209], ["H", "2i", 0.3288, 0.3958, 0.7199], ["H", "2i", 0.3475, 0.6261, 0.7986], ["H", "2i", 0.4113, 0.7786, 0.4208], ["H", "2i", 0.4137, 0.7003, 0.0408], ["H", "2i", 0.4671, 0.162, 0.9817], ["H", "2i", 0.4984, 0.1008, 0.3665], ["O", "2i", 0.3252, 0.0791, 0.6033], ["N", "2i", 0.3719, 0.2797, 0.2552], ["N", "2i", 0.4977, 0.1546, 0.2594]], "relaxed_in": "r²SCAN+rVV10", "starting_structure": "a measured one from the Crystallography Open Database"}, "values": {"refractive_index_at_long_wavelengths": 1.82, "electronic_permittivity": 3.3, "refractive_index_at_589_nm": 1.89, "refractive_index_at_589_nm_by_polarisation": {"nearly perpendicular to the ab plane": 1.7, "at 9° from b": 1.96, "at 24° from a": 1.99}, "birefringence_at_long_wavelengths": 0.234, "birefringence_at_589_nm": 0.288, "abbe_number": 15, "onset_of_direct_absorption_at_1_per_μm_eV": 3.59, "onset_above_band_gap_eV": 0.03, "onset_of_direct_absorption_at_10_per_μm_eV": 3.66, "direct_absorption_at_589_nm_per_μm": 0, "efficiency_of_an_ideal_solar_cell_0.5_μm_thick_by_direct_absorption_percent": 1.0}, "ground_state": {"method": "r²SCAN+rVV10", "program": "dft", "energy_above_hull_meV_per_atom": 187, "magnetic_order": "none"}, "notes_on_the_results": {"notes": ["Every transition is moved up by 0.77 eV, which makes the least direct gap 3.56 eV, as in HSE06. That is also its band gap.", "The transition across r²SCAN+rVV10's least direct gap, at the zone-boundary point k = (0.5, 0, 0.5), is forbidden or nearly so: its Kane energy 2|p|²/m is under 0.01 eV. The first transition at that point whose mean Kane energy is 1 eV or more lies 2.13 eV higher. But absorption is strong just above that gap, so the transition across the least direct gap doesn't describe the edge.", "Some polarisation reaches 1 per μm at 3.57 eV, and at 3.71 eV all of them do, a spread of 0.14 eV. The first polarisation lies at 46° from a and the last nearly perpendicular to the ab plane, 87° apart.", "Up to 11 eV, the mean ε₂, smoothed by 0.1 eV, has peaks of 3.5 at 4.5 eV, 3.8 at 6.1 eV and 2.3 at 7.2 eV.", "The remaining notes are on the crystal's structure and ground state.", "Its volume ends 7% smaller than in the measured structure from which it began. The calculation leaves out thermal and zero-point expansion."]}, "run_times": {"this_property": ["HSE06 single point with band energies (76 atoms, 18 k-points, bands at 7 k-points): 21 s on 32 vCPUs (AMD EPYC).", "r²SCAN+rVV10 single point with independent-particle optics (76 atoms, 36 k-points, 272 bands, k·p interpolation between the k-points): 77 s on 16 vCPUs (Intel Xeon).", "r²SCAN+rVV10 single point with independent-particle optics (76 atoms, 36 k-points, 1 k-point for the optics, 103 empty bands): 26 s on 16 vCPUs (AMD EPYC).", "Together these used 39 vCPU-minutes."]}}